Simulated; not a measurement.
{"formula": "ZrAl", "space_group": "P4/mmm", "property": "Bader charges", "method": {"name": "r²SCAN, with Bader's analysis of the density", "program": "our DFT code", "known_error": "In our tests on over 100 crystals, our DFT code's and VASP's mean charges of an element differed by 0.01 e in the median, and by about 0.3 e at most, in perchlorates, where our DFT code's match a calculation with all the electrons."}, "notes": ["A Bader charge is not an oxidation state: in a salt it's usually smaller, and in an alloy it also counts how the atoms share the space.", "Our own script averages the atoms' charges, and gives any maximum of the density on a bond between two like atoms of a non-metal or metalloid to those atoms.", "Electrons between the atoms, as in an electride, count as an atom's unless the density has a maximum there."], "values": {"mean_charges_e": {"Zr": 0.77, "Al": -0.77}, "mean_basin_volumes_Å3": {"Zr": 17.6, "Al": 20.9}}, "structure": {"cell": {"a": 3.037, "c": 4.17}, "sites": [["Zr", "1a", 0, 0, 0], ["Al", "1d", 0.5, 0.5, 0.5]], "relaxed_in": "r²SCAN", "starting_structure": "a calculated one from the Alexandria database"}, "ground_state": {"method": "r²SCAN", "program": "our DFT code", "energy_above_hull_meV_per_atom": 63, "magnetic_order": "none"}, "notes_on_the_results": {"notes": ["The remaining notes are on the crystal's structure and ground state.", "The crystal's relaxation began in space group Cmmm with 4 atoms in the primitive cell, and ended within 0.03 Å of the higher symmetry of space group P4/mmm.", "Another structure of this formula, one from the Materials Project in space group Cmcm, lies 41 meV per atom below the crystal."]}, "run_times": {"this_property": ["Our DFT code, r²SCAN single point with Bader charges (2 atoms, 5,324 k-points): 11 s on 4 vCPUs (Intel Xeon)."]}}